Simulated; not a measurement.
{"formula": "Rb2Ca2BiP", "space_group": "P4mm", "property": "refractive index and optical absorption", "method": {"name": "r²SCAN with spin–orbit coupling, by independent particles, with the shift that would give HSE06's gap without the coupling, and without excitons, local fields or phonons", "program": "dft", "known_error": "In our tests it missed 15 measured gaps of compounds of Tl, Pb or Bi by 0.4 eV on average, mostly too low, and eight refractive indices were 4% too high."}, "notes": ["Each transition is smeared by 0.1 eV, which limits how well an onset is placed.", "The remaining notes are on the crystal's structure and ground state.", "Without spin–orbit coupling, the gap in r²SCAN+rVV10 of a compound of Pb, Bi or Po can be far wider than the real one, as it is in PbTe and Bi₂Te₃.", "With spin–orbit coupling a gap in r²SCAN+rVV10 is usually too narrow, so it needn't be nearer the real one than the gap without."], "caution": "Some of these results are doubtful; see the notes after them.", "values": {"refractive_index_at_long_wavelengths": 2.5, "electronic_permittivity": 6.25, "refractive_index_at_589_nm": 3.08, "refractive_index_at_589_nm_by_polarisation": {"across c": 3.01, "along c": 3.24}, "birefringence_at_long_wavelengths": 0.004, "birefringence_at_589_nm": 0.232, "abbe_number": null, "onset_of_direct_absorption_at_1_per_μm_eV": 1.59, "onset_above_band_gap_eV": 0.32, "onset_of_direct_absorption_at_10_per_μm_eV": 2.29, "direct_absorption_at_589_nm_per_μm": 5.8, "efficiency_of_an_ideal_solar_cell_0.5_μm_thick_by_direct_absorption_percent": 25.4}, "structure": {"cell": {"a": 5.204, "c": 8.209}, "sites": [["Rb", "1a", 0, 0, 0], ["Rb", "1b", 0.5, 0.5, 0.2599], ["Ca", "2c", 0.5, 0, 0.6556], ["Bi", "1a", 0, 0, 0.4344], ["P", "1b", 0.5, 0.5, 0.8164]], "relaxed_in": "r²SCAN+rVV10", "starting_structure": "a calculated one from the Open Quantum Materials Database"}, "ground_state": {"method": "r²SCAN+rVV10", "program": "dft", "energy_above_hull_meV_per_atom": 32, "magnetic_order": "none"}, "notes_on_the_results": {"notes": ["Every transition is moved up by 0.10 eV, which without the coupling would make the least direct gap 1.71 eV, as in HSE06. The coupling narrows r²SCAN's least direct gap by 0.42 eV, to 1.19 eV, which the shift makes 1.29 eV. It narrows r²SCAN's band gap by 0.42 eV, and the same change turns the 1.70 eV in HSE06 into 1.27 eV.", "Direct absorption that is under 1 per μm, but can still matter in a thick piece, begins at the least direct gap of 1.29 eV.", "Some polarisation reaches 1 per μm at 1.42 eV, and at 1.85 eV all of them do, a spread of 0.44 eV. By axis, it is first reached at 1.42 eV across c and 1.85 eV along c.", "Up to 8 eV, the mean ε₂, smoothed by 0.1 eV, has a peak of 9.4 at 3.9 eV.", "Light of 589 nm lies above the direct gap, so the index there is the real part of a complex one, which we haven't tested and which can change fast with the wavelength. The mean index rises by 0.2087 from 656 to 486 nm, for an Abbe number of 10.0, which doesn't count, since the crystal absorbs at or near those wavelengths.", "Sunlight (AM1.5G) offers 36.7 mA/cm² above the band gap of 1.27 eV, of which a film 500 nm thick on a mirror, with no reflection at its front, absorbs 28.5. With only the radiative loss of a perfect absorber with that gap, a film's efficiency would be 25.4%.", "Without the coupling, by the same functional and shift, absorption would reach 1 per μm at 1.82 eV, which is 0.12 eV above its band gap of 1.70 eV; the spread between polarisations would be 0.40 eV; at 589 nm the absorption would be 2.0 per μm and the index 2.97; a film's efficiency would be 24.1%."]}, "run_times": {"this_property": ["r²SCAN single point, 2 runs (6 atoms): 8 s (36 k-points) and 14 s (245 k-points) on 4 vCPUs (Intel Xeon).", "r²SCAN single point with band energies, 4 runs (6 atoms, 36 k-points): from 5 s (bands at 4 k-points) to 18 s (bands at 40 k-points) on 4 vCPUs, summing to 45 s.", "HSE06 single point with band energies (6 atoms, 75 k-points, bands at 5 k-points): 17 s on 16 vCPUs (Intel Xeon).", "r²SCAN+SOC single point with band energies (6 atoms, 36 k-points, with a search for the band edges over many further k-points): 13 s on 16 vCPUs (Intel Xeon).", "r²SCAN+SOC single point with independent-particle optics (6 atoms, 64 k-points, 8,000-point k-mesh for the optics, 156 bands): 6.7 min on 16 vCPUs (Intel Xeon).", "r²SCAN single point with independent-particle optics (6 atoms, 64 k-points, 8,000-point k-mesh for the optics, 78 bands): 1.9 min on 16 vCPUs (Intel Xeon).", "r²SCAN single point with independent-particle optics (6 atoms, 72 k-points, 78 bands, k·p interpolation between the k-points): 42 s on 4 vCPUs (Intel Xeon).", "Together these used 2.5 vCPU-hours."]}}